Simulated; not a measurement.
{"material": "amorphous Ti₀.₆Y₀.₄O₁.₈ on SiGe", "family": "amorphous insulators on silicon, germanium and other cubic channels", "design": {"channel": "SiGe", "host": "Ti", "guest": "Y", "share": 0.4, "nitrogen": 0}, "what": "one cell of amorphous Ti₀.₆Y₀.₄O₁.₈", "formula": "Ti21Y14O63", "method": "Quenched from the melt with the learned potential PET-MAD, which also gave the vibrations, and relaxed with its cell in r²SCAN (our DFT code). The gap with vibrations is from one snapshot, so its difference from the gap at rest is noisy. A gap is at Γ. It passes over one filled level for every 20 anions, and up to as many empty ones that are spread over fewer than ten atoms. The optical permittivity is from r²SCAN in VASP.", "check_against_measurements": {"summary": "This method failed its check, against internal photoemission from one group on 12 channels and photoemission from seven groups on silicon. Between channels, a change in the insulator's conduction edge over the channel's valence edge was 0.68 eV off (root mean square), where 0.5 was allowed and predicting no change gives 0.70. A change of insulator was 0.69 eV off for electrons, against 0.64, and 0.87 for holes, against 0.92. Without silica, both were about twice as far off as predicting no change. Against internal photoemission, the conduction edges of insulators other than silica lay 0.5 eV too low on silicon, on average, and 0.5 eV too high on germanium. Barriers for holes were 0.7 eV too high on average, and Al₂O₃'s and HfO₂'s on silicon 0.9 to 2.3 eV too high. Nine of the alloy channels weren't compared, SiGe among them. The channel's gap, which the barrier for electrons subtracts, is unchecked, as are the density, the permittivity and the bonds.", "properties": {}}, "caveats": ["By our own rule, a cell is partly crystallised if its cations' strongest Bragg peak is over half a perfect crystal's. Glassy ones have 0.15 to 0.4 of it, and some lie between.", "The hybrid's gaps of these glasses can miss those of real films by about 2 eV either way. Silica's is 9.9 eV against a measured 8.9 (Afanas'ev and Stesmans, 2000)."], "quench_ps": 13.8, "partly_crystallised": false, "density_g_cm3": 4.391, "optical_permittivity_zz": 4.522, "gap_ev": {"r2scan": 3.484, "hse06": 4.72, "dielectric_dependent_pbe0": 5.208, "dielectric_dependent_pbe0_with_vibrations": 5.155}, "cations": {"Ti": {"anions_around": 5.571, "median_bond_angstrom": 1.927}, "Y": {"anions_around": 7.286, "median_bond_angstrom": 2.33}}, "largest_force_left_ev_angstrom": 0.05, "structure_from_learned_potential": {"lattice_angstrom": [[10.842, 0.0, 0.0], [0.0, 10.842, 0.0], [0.0, 0.0, 10.842]], "sites_fractional": [["O", 0.9586, 0.3934, 0.0538], ["Ti", 0.4738, 0.3564, 0.3805], ["Ti", 0.3836, 0.6209, 0.9522], ["O", 0.6832, 0.0822, 0.595], ["Ti", 0.1996, 0.2094, 0.3388], ["Ti", 0.0094, 0.0311, 0.9176], ["O", 0.222, 0.5676, 0.0303], ["O", 0.1586, 0.5027, 0.59], ["Y", 0.2909, 0.8827, 0.2963], ["O", 0.1678, 0.7754, 0.6582], ["O", 0.5668, 0.49, 0.4062], ["O", 0.0651, 0.6649, 0.8759], ["O", 0.7127, 0.6365, 0.0614], ["O", 0.3821, 0.8925, 0.4943], ["Y", 0.7917, 0.2714, 0.2687], ["Y", 0.3517, 0.4213, 0.6517], ["O", 0.365, 0.1833, 0.3597], ["O", 0.3914, 0.4613, 0.2204], ["O", 0.4575, 0.691, 0.0826], ["Ti", 0.7355, 0.0463, 0.0109], ["O", 0.9139, 0.172, 0.9745], ["Ti", 0.9937, 0.0009, 0.3016], ["O", 0.1021, 0.2507, 0.4682], ["O", 0.9757, 0.6488, 0.0974], ["O", 0.1682, 0.7759, 0.1821], ["O", 0.7443, 0.7214, 0.7992], ["O", 0.5042, 0.2935, 0.5377], ["O", 0.0563, 0.8385, 0.3955], ["O", 0.1146, 0.5664, 0.3221], ["Ti", 0.1471, 0.7497, 0.0163], ["O", 0.38, 0.2327, 0.0594], ["Ti", 0.138, 0.6046, 0.7175], ["O", 0.5859, 0.2793, 0.2816], ["Ti", 0.7955, 0.4924, 0.0506], ["O", 0.5541, 0.4969, 0.7408], ["O", 0.1341, 0.1049, 0.0255], ["O", 0.7172, 0.6077, 0.6015], ["Y", 0.5069, 0.1244, 0.1834], ["Ti", 0.49, 0.7562, 0.4763], ["O", 0.8971, 0.9077, 0.625], ["O", 0.2441, 0.2335, 0.6755], ["Y", 0.9835, 0.4847, 0.4752], ["Ti", 0.1048, 0.1588, 0.624], ["O", 0.4438, 0.644, 0.591], ["Y", 0.6854, 0.405, 0.5689], ["Y", 0.8728, 0.3244, 0.8237], ["O", 0.6061, 0.7507, 0.3457], ["Ti", 0.0063, 0.7007, 0.2619], ["O", 0.691, 0.8862, 0.0682], ["O", 0.3912, 0.9863, 0.8147], ["Y", 0.4839, 0.8848, 0.9849], ["Y", 0.5829, 0.5896, 0.2201], ["O", 0.1759, 0.3389, 0.9774], ["O", 0.5731, 0.8264, 0.6181], ["O", 0.7504, 0.4553, 0.2061], ["O", 0.9183, 0.8856, 0.2105], ["Y", 0.7157, 0.9106, 0.2825], ["Ti", 0.8388, 0.0596, 0.5797], ["O", 0.3618, 0.687, 0.3551], ["Y", 0.8454, 0.7704, 0.9736], ["O", 0.8933, 0.6387, 0.3552], ["O", 0.9752, 0.6652, 0.6181], ["Y", 0.2935, 0.1536, 0.868], ["O", 0.7284, 0.0977, 0.1728], ["Ti", 0.8499, 0.6063, 0.7137], ["O", 0.1818, 0.315, 0.2074], ["Ti", 0.0564, 0.2402, 0.085], ["Ti", 0.2811, 0.5437, 0.3286], ["O", 0.8327, 0.3496, 0.44], ["Ti", 0.0437, 0.8489, 0.5659], ["Ti", 0.5723, 0.3677, 0.8474], ["Ti", 0.3145, 0.3794, 0.0746], ["O", 0.6903, 0.2961, 0.7482], ["O", 0.072, 0.4443, 0.8034], ["O", 0.4031, 0.9546, 0.1515], ["O", 0.1644, 0.0442, 0.3013], ["Ti", 0.0648, 0.5019, 0.9559], ["O", 0.5691, 0.0193, 0.3553], ["O", 0.1169, 0.0064, 0.5568], ["Y", 0.4962, 0.0785, 0.5228], ["O", 0.7036, 0.3716, 0.9726], ["O", 0.4347, 0.2877, 0.803], ["O", 0.4413, 0.4615, 0.9758], ["O", 0.0383, 0.8765, 0.9816], ["Ti", 0.6, 0.6826, 0.708], ["O", 0.8727, 0.4465, 0.6574], ["O", 0.4918, 0.7237, 0.8421], ["O", 0.1072, 0.0719, 0.7911], ["O", 0.2938, 0.5861, 0.7804], ["O", 0.3143, 0.4246, 0.4397], ["O", 0.8611, 0.0353, 0.4043], ["O", 0.2867, 0.7906, 0.936], ["Y", 0.3514, 0.8194, 0.7173], ["O", 0.8419, 0.9691, 0.8943], ["O", 0.9788, 0.1677, 0.2251], ["O", 0.5809, 0.0798, 0.9757], ["O", 0.8712, 0.5361, 0.8852], ["O", 0.9323, 0.1817, 0.6623]]}, "structure_after_r2scan": {"lattice_angstrom": [[11.125, -0.155, 0.183], [-0.155, 10.595, 0.298], [0.183, 0.298, 10.466]], "sites_fractional": [["O", 0.9854, 0.3917, 0.0167], ["Ti", 0.4648, 0.342, 0.3969], ["Ti", 0.3831, 0.6216, 0.9646], ["O", 0.7032, 0.0699, 0.6382], ["Ti", 0.1925, 0.1805, 0.3479], ["Ti", 0.9976, 0.0317, 0.8817], ["O", 0.2274, 0.5841, 0.0397], ["O", 0.1514, 0.5445, 0.5406], ["Y", 0.2755, 0.8825, 0.2966], ["O", 0.1822, 0.7879, 0.6384], ["O", 0.561, 0.4834, 0.415], ["O", 0.0782, 0.6661, 0.8773], ["O", 0.7208, 0.6112, 0.1034], ["O", 0.384, 0.8935, 0.4811], ["Y", 0.7635, 0.2259, 0.294], ["Y", 0.3647, 0.4349, 0.6848], ["O", 0.3542, 0.1812, 0.3504], ["O", 0.3598, 0.4508, 0.2482], ["O", 0.4501, 0.7007, 0.0908], ["Ti", 0.7366, 0.0526, 0.9898], ["O", 0.899, 0.1643, 0.9643], ["Ti", 0.9782, 0.9837, 0.2954], ["O", 0.0972, 0.2698, 0.4629], ["O", 0.9564, 0.6352, 0.1029], ["O", 0.1491, 0.7817, 0.1793], ["O", 0.7321, 0.7373, 0.7911], ["O", 0.5218, 0.265, 0.5423], ["O", 0.049, 0.8479, 0.4026], ["O", 0.1076, 0.5434, 0.3016], ["Ti", 0.1473, 0.7619, 0.0052], ["O", 0.3723, 0.2179, 0.0666], ["Ti", 0.1255, 0.6186, 0.6892], ["O", 0.5738, 0.3074, 0.257], ["Ti", 0.8236, 0.483, 0.0818], ["O", 0.5616, 0.4979, 0.7551], ["O", 0.1185, 0.1202, 0.9866], ["O", 0.7071, 0.6199, 0.5916], ["Y", 0.5093, 0.126, 0.1861], ["Ti", 0.4737, 0.75, 0.465], ["O", 0.9346, 0.9636, 0.6272], ["O", 0.2379, 0.2553, 0.6942], ["Y", 0.9688, 0.4392, 0.4425], ["Ti", 0.116, 0.1698, 0.6295], ["O", 0.4403, 0.6401, 0.6018], ["Y", 0.6765, 0.4087, 0.5784], ["Y", 0.8833, 0.3448, 0.8255], ["O", 0.5823, 0.7421, 0.33], ["Ti", 0.001, 0.6871, 0.2592], ["O", 0.6843, 0.8805, 0.0552], ["O", 0.4133, 0.0041, 0.7693], ["Y", 0.4922, 0.891, 0.9808], ["Y", 0.5513, 0.5656, 0.2112], ["O", 0.2191, 0.3604, 0.9499], ["O", 0.5659, 0.8353, 0.6018], ["O", 0.8479, 0.4092, 0.2399], ["O", 0.9014, 0.865, 0.2107], ["Y", 0.7061, 0.9006, 0.2799], ["Ti", 0.8426, 0.1049, 0.5753], ["O", 0.3367, 0.6833, 0.3655], ["Y", 0.8358, 0.7644, 0.9729], ["O", 0.9004, 0.6247, 0.3784], ["O", 0.976, 0.7094, 0.6489], ["Y", 0.3004, 0.1475, 0.8667], ["O", 0.7211, 0.0868, 0.1585], ["Ti", 0.841, 0.622, 0.7037], ["O", 0.1658, 0.2891, 0.196], ["Ti", 0.0399, 0.2297, 0.083], ["Ti", 0.2546, 0.533, 0.3758], ["O", 0.8157, 0.2716, 0.4855], ["Ti", 0.0632, 0.887, 0.5695], ["Ti", 0.5837, 0.3655, 0.8732], ["Ti", 0.3107, 0.3639, 0.095], ["O", 0.6973, 0.3026, 0.7686], ["O", 0.0679, 0.4554, 0.7741], ["O", 0.4114, 0.9509, 0.1583], ["O", 0.1463, 0.0392, 0.2634], ["Ti", 0.1108, 0.4968, 0.9333], ["O", 0.5978, 0.0458, 0.3683], ["O", 0.1558, 0.0444, 0.5106], ["Y", 0.522, 0.0498, 0.5652], ["O", 0.7181, 0.3726, 0.0047], ["O", 0.4478, 0.2897, 0.8212], ["O", 0.4532, 0.4691, 0.0063], ["O", 0.0268, 0.8813, 0.9685], ["Ti", 0.5996, 0.6914, 0.7028], ["O", 0.869, 0.4631, 0.6333], ["O", 0.4856, 0.7264, 0.8439], ["O", 0.1286, 0.0348, 0.7614], ["O", 0.2752, 0.5883, 0.785], ["O", 0.3285, 0.4115, 0.4824], ["O", 0.8491, 0.0268, 0.4009], ["O", 0.288, 0.8202, 0.933], ["Y", 0.3513, 0.8192, 0.7165], ["O", 0.8374, 0.9642, 0.8763], ["O", 0.9532, 0.155, 0.2163], ["O", 0.5827, 0.0898, 0.964], ["O", 0.8538, 0.5548, 0.8724], ["O", 0.9569, 0.1951, 0.6928]]}, "run_times": ["r²SCAN and HSE06 on the channel's crystal in our DFT code (8 atoms): 40 s on 16 vCPUs (AMD EPYC).", "melt, quench and vibrations of the glass with PET-MAD, 6 runs (98 atoms): 1,936 to 2,183 s each on 4 vCPUs (AMD EPYC).", "r²SCAN relaxation of the glass in our DFT code, 6 runs (98 atoms): 217 to 572 s each on 16 vCPUs (AMD EPYC, Intel Xeon).", "levels of the glass in our DFT code, once with HSE06 and twice with dielectric-dependent PBE0, 6 runs (98 atoms): 278 to 451 s each on 16 vCPUs (AMD EPYC).", "melt and quench of the insulator on the channel with PET-MAD, 10 runs (216 atoms): 794 to 1,405 s each on 16 vCPUs (AMD EPYC).", "r²SCAN relaxation of the stack in our DFT code, 10 runs (216 atoms): 167 to 406 s each on 16 vCPUs (AMD EPYC, Intel Xeon)."]}